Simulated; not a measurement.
{"formula": "Ba3OS2", "space_group": "C2/c", "property": "electric field gradients and quadrupole couplings", "method": {"name": "r²SCAN+rVV10", "program": "dft", "known_error": "In our tests on 74 crystals, 83 quadrupole couplings of various elements lay typically 10% from the measured ones, and within 25% four times in five, though small ones can be far off."}, "notes": ["The gradients are for atoms at rest. Vzz is the tensor's principal value of largest size. A coupling is the size of eQVzz/h, for the isotope's tabulated quadrupole moment Q (Stone, IAEA, INDC(NDS)-0833, 2021). A site's number counts its element's sites in the structure's order.", "The remaining notes are on the crystal's structure and ground state.", "The gap in r²SCAN+rVV10 is typically 20 to 30% too narrow, by our tests."], "caution": "Some of these results are doubtful; see the notes after them.", "values": {"sites": {"Ba1": {"Vzz_1e21_V_per_m2": -30.5, "asymmetry": 0.22, "isotope": "137Ba", "quadrupole_coupling_size_MHz": 174, "highest_NQR_line_MHz": 87.6}, "Ba2": {"Vzz_1e21_V_per_m2": 16.7, "asymmetry": 0.14, "isotope": "137Ba", "quadrupole_coupling_size_MHz": 95.1, "highest_NQR_line_MHz": 47.7}, "Ba3": {"Vzz_1e21_V_per_m2": -19.1, "asymmetry": 0.19, "isotope": "137Ba", "quadrupole_coupling_size_MHz": 109, "highest_NQR_line_MHz": 54.8}, "Ba4": {"Vzz_1e21_V_per_m2": -17.3, "asymmetry": 0.77, "isotope": "137Ba", "quadrupole_coupling_size_MHz": 98.9, "highest_NQR_line_MHz": 54.1}, "O": {"Vzz_1e21_V_per_m2": -1.22, "asymmetry": 0.76, "Vzz_axis": "at 30° to its shortest bond (to Ba)", "isotope": "17O", "quadrupole_coupling_size_MHz": 0.752, "highest_NQR_line_MHz": 0.207}, "S1": {"Vzz_1e21_V_per_m2": -2.57, "asymmetry": 0.41, "isotope": "33S", "quadrupole_coupling_size_MHz": 4.31, "highest_NQR_line_MHz": 2.21}, "S2": {"Vzz_1e21_V_per_m2": -1.83, "asymmetry": 0.82, "isotope": "33S", "quadrupole_coupling_size_MHz": 3.08, "highest_NQR_line_MHz": 1.7}}}, "structure": {"cell": {"a": 6.846, "b": 13.933, "c": 15.253, "beta": 95.2}, "sites": [["Ba", "4e", 0, 0.0217, 0.25], ["Ba", "4e", 0, 0.3953, 0.25], ["Ba", "8f", 0.1766, 0.3195, 0.8698], ["Ba", "8f", 0.2323, 0.0969, 0.5274], ["O", "8f", 0.22, 0.4938, 0.8432], ["S", "8f", 0.24, 0.102, 0.9278], ["S", "8f", 0.2217, 0.2094, 0.3429]], "relaxed_in": "r²SCAN+rVV10", "starting_structure": "a calculated one from the Alexandria database"}, "ground_state": {"method": "r²SCAN+rVV10", "program": "dft", "energy_above_hull_meV_per_atom": 107, "magnetic_order": "none"}, "notes_on_the_results": {"notes": ["By Löwdin's projections, O's p orbital along the axis of Vzz holds 1.66 electrons, and the two across it 1.65 each on average. These counts move charge from anions to cations, so they compare only between sites with like neighbours, and to about 0.03 electron. In our tests an imbalance of under 0.2 electron followed the gradient poorly.", "Where the asymmetry is near 1, Vzz's sign and axis say little."]}, "run_times": {"this_property": ["r²SCAN+rVV10 single point with electric field gradients (24 atoms, 75 k-points): 33 s on 16 vCPUs (Intel Xeon).", "r²SCAN+rVV10 single point (24 atoms, 75 k-points): 39 s on 16 vCPUs (Intel Xeon).", "Together these used 19 vCPU-minutes."]}}